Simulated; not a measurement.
{"formula": "C5H7NO3", "space_group": "Fdd2", "property": "effective masses", "method": {"name": "r²SCAN+rVV10 without spin–orbit coupling or phonons, as the bare bands' conductivity masses, averaged over each edge's carriers at 300 K", "program": "The DFT code and BoltzTraP2 26.3.1"}, "notes": ["A carrier's mass is the harmonic mean over directions.", "The distance to the next band is the least at one k-point, among the states within 0.1 eV of the edge.", "A density-of-states mass gives the effective density of states at 300 K, and can lie under the conductivity mass where a band isn't parabolic.", "Values are capped at 50 mₑ. A heavier mass is only rough, and the interpolation's noise can make it far too light.", "Coordinates of k are in the reciprocal axes of the conventional cell.", "The remaining notes are on the crystal's structure and ground state.", "In a crystal of molecules, the gap in r²SCAN+rVV10 was typically 35 to 45% narrower than by G₀W₀ in our tests."], "structure": {"cell": {"a": 18.222, "b": 18.14, "c": 6.859}, "sites": [["C", "16b", 0.0488, 0.1747, 0], ["C", "16b", 0.0684, 0.3596, 0.6395], ["C", "16b", 0.0761, 0.4456, 0.1332], ["C", "16b", 0.1135, 0.4277, 0.6689], ["C", "16b", 0.1211, 0.1484, 0.9321], ["H", "16b", 0.0203, 0.0694, 0.0725], ["H", "16b", 0.0231, 0.4262, 0.0831], ["H", "16b", 0.038, 0.2077, 0.4931], ["H", "16b", 0.064, 0.3302, 0.7792], ["H", "16b", 0.0853, 0.5045, 0.1425], ["H", "16b", 0.098, 0.3226, 0.5411], ["H", "16b", 0.1201, 0.3393, 0.175], ["O", "16b", 0.0323, 0.2415, 1.0003], ["O", "16b", 0.0696, 0.1622, 0.4775], ["O", "16b", 0.0902, 0.4899, 0.6416], ["N", "16b", 0.0028, 0.1225, 0.0621]], "relaxed_in": "r²SCAN+rVV10", "starting_structure": "a measured one from the Crystallography Open Database"}, "values": {"electron_mass_mₑ": 15, "electron_masses_by_direction_mₑ": {"along c": 12, "along a": 13, "along b": 27}, "electron_density_of_states_mass_mₑ": 12, "effective_density_of_conduction_states_at_300_K_per_cm3": 1e+21, "conduction_bottom_at": "near k = (0, 0, 0.42)", "distance_to_the_next_conduction_band_eV": 0.0, "hole_mass_mₑ": 13, "hole_masses_by_direction_mₑ": {"along c": 6.9, "along b": 16, "along a": "over 50"}, "hole_density_of_states_mass_mₑ": 14, "effective_density_of_valence_states_at_300_K_per_cm3": 1.3e+21, "valence_top_at": "near k = (1, 0.99, 0.12)", "distance_to_the_next_valence_band_eV": 0.0}, "ground_state": {"method": "r²SCAN+rVV10", "program": "dft", "energy_above_hull_meV_per_atom": 192, "magnetic_order": "none"}, "notes_on_the_results": {"notes": ["Holes, whose edge lies at a point near k = (1, 0.99, 0.12): 6.90 mₑ along c, 16.1 along b and 53 along a, with a harmonic mean of 13.3. Their density-of-states mass, with all bands and valleys, is 13.8 mₑ. At the edge's own wavevector, the next band lies 0.04 eV lower. Among the states within 0.1 eV of the edge, that vertical distance falls to zero.", "The remaining notes are on the crystal's structure and ground state.", "Its volume ends 10% smaller and its cell's c ends 9% shorter than in the measured structure from which it began. The calculation leaves out thermal and zero-point expansion."], "on_the_method": {"known_error": "We have no test on crystals of molecules or on bands as narrow as its electrons' and holes', whose masses depend strongly on the functional, and whose real carriers often hop as small polarons."}}, "run_times": {"this_property": ["r²SCAN+rVV10 single point with band energies, 6 runs (64 atoms, 24 k-points): from 19 s (bands at 2 k-points) to 2.5 min (bands at 320 k-points) on 16 vCPUs (Intel Xeon), summing to 7.4 min.", "BoltzTraP2, band interpolation and Boltzmann transport (64 atoms, 11 bands, 160 irreducible k-points): 5 s on 4 vCPUs (AMD EPYC).", "Together these used 2.0 vCPU-hours."]}}